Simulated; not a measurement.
{"property": "hyperfine couplings of a paramagnetic defect, as ESR and ENDOR would see them", "host": "zinc-blende GaAs", "formula": "GaAs", "defect": "Ga on a site of As next to Te on a site of As", "symbol": "Ga_As–Te_As", "charge": 0, "spin_S": "1/2", "method": "Every coupling is calculated by DFT, and not measured, in the plane-wave PAW program VASP 6.6.1 (a patched build), with the tensors as in Szász, Hornos, Marsman and Gali (Phys. Rev. B 88, 075202). Each is under its method's name: the screened hybrid HSE06; DD-PBE0, an unscreened hybrid with a share of 1/ε∞ = 0.086 of exact exchange (with ε∞ from r²SCAN in our DFT code); the meta-GGA r²SCAN; or the GGA PBEsol. With less exact exchange a trapped carrier tends to spread further. The cell has 216 sites, on r²SCAN's lattice from our DFT code, with one mean-value k-point, a cutoff of 280 eV and the PAW files As_GW, Ga_GW and Te_GW. The starting structure and the spin came from an earlier search over sites, shapes and spins, in r²SCAN and HSE06 in our DFT code. HSE06 relaxed it at that spin, aiming at forces under 0.05 eV/Å. Each method was then made self-consistent at that one structure and spin, from HSE06's orbitals. To show the one k-point's error, which is probably smaller in the hybrids, PBEsol was also run on a 2×2×2 Monkhorst–Pack mesh. It leaves out the frozen core's polarisation at As, Ga and Te. No quadrupole coupling is given for Ga, as the field gradient there depends too much on the PAW file or on spin–orbit coupling. The calculation is scalar-relativistic, with no spin–orbit coupling, and so has no g shift and no orbital term. It has no vibrations either. Nuclear spins, moments and abundances are from EasySpin's table, after Stone (IAEA INDC(NDS)-0658 and 0650).", "lab_check": "For nuclei other than transition-metal guests' own, the method passed its check against 73 measured couplings of 45 centres: HSE06's median error in a coupling's size was 7%, with 65 within 30%. DD-PBE0's was 7%, r²SCAN's 10% and PBEsol's 19%. HSE06's median error in 16 measured quadrupole couplings' sizes was 8%, and 58 of 71 centres had the point group of their source's model. Signs weren't checked, and many of the measured values were read from abstracts or from others' tables. Another 8 measured centres have no finished calculation.", "known_error": "In tests in HSE06 on a few centres, the largest coupling of the atom with the most spin changed by up to 7% in a cell twice as large (5 centres, in SiC, AlN, Si₃N₄ and HfO₂), by up to 3% with a higher cutoff and finer grids (9 centres), and by under 1% when relaxed further (10). In the first two of those tests, weaker couplings changed by up to 11% and 6%. All of those were at the Γ point. For five more centres in smaller cells of InGaZnO₄, In₂O₃ and ZnO, three of them at a mean-value point, the higher cutoff and finer grids changed none by over 4%. In narrower gaps the spin reaches further, and the errors are larger: for Se⁺ in Si, in PBEsol, 512 sites on a mesh changed the nearest Si's coupling by about 20%, and a weaker one by over a factor of two. Each PAW file was tested on a few small radicals or free ions, against all-electron X2C in PySCF in the same functional, with the coupling's operator by our own code. Each isotope below has VASP's error in a for the worst test with s-like spin, and for the worst with pure p or d spin, whose a comes from polarisation alone, where there was such a test. Those errors are percentages of the all-electron HSE06 value, and a positive one lies on the side away from zero. With p or d spin, much of r²SCAN's and PBEsol's difference from HSE06 in a is this error in the core's treatment, so b and the atoms' spins compare the functionals more fairly. The field gradients weren't tested in that way. Quadrupole couplings of B, Zn, Ga, Ge and In may be somewhat off. Searching 61 defects again, with three times the random moves, found a lower state at 7 of their 183 stable charges (4%).", "definitions": "Couplings are for H = S·A·I, with the state's whole spin S, and include the sign of the isotope's magnetic moment. The isotropic part a is the contact term. The axial part b is half of the dipolar principal value of largest size, so an axial tensor has a + 2b along its axis and a − b across it. At g = 2, 28.0 MHz splits a line by 1 mT. Vzz is the electric field gradient's principal value of largest size, and η is |Vxx − Vyy|/|Vzz|. In the methods other than HSE06, b and Vzz are from the principal values whose axes lie nearest to HSE06's. An atom's spin is the net spin, in electrons, of all the space that is nearer to it than to any other atom, so a vacancy's is shared among its neighbours. The parts by angular momentum are those within its PAW sphere, which misses much of a diffuse orbital and can take in some of a neighbour's. Places are in Å from the defect's middle. They and the axes are in the Cartesian frame of the primitive cell below. A small v is a vacancy.", "structure_in_HSE06": {"in_words": "One Ga lies on a 4-fold site of As, with 4 Ga at 2.38 to 2.56 Å. One Te lies on a 4-fold site of As, with 4 Ga at 2.67 to 2.77 Å. Those two atoms are 3.94 Å apart.", "atoms_as_element_x_y_z_spin": ["Ga 0.07 -1.39 -1.39 0.25", "Te -0.07 1.39 1.39 0.04", "Ga 1.35 -2.83 0.00 0.01", "Ga 1.35 -0.02 -2.86 0.01", "Ga -1.65 -0.22 -0.20 0.04", "Ga -1.50 -2.81 -2.83 0.23", "Ga -1.55 2.96 2.96 0.01", "Ga 1.51 -0.11 2.95 0.00", "Ga 1.51 2.95 -0.11 0.00"]}, "spin_on_all_atoms_by_element": {"HSE06": {"As": 0.32, "Ga": 0.64, "Te": 0.04}, "DD-PBE0": {"As": 0.37, "Ga": 0.59, "Te": 0.04}, "r²SCAN": {"As": 0.35, "Ga": 0.6, "Te": 0.05}, "PBEsol": {"As": 0.41, "Ga": 0.55, "Te": 0.04}, "PBEsol on the mesh": {"As": 0.4, "Ga": 0.56, "Te": 0.04}}, "isotopes": {"¹²⁵Te": {"I": "1/2", "γ/2π_MHz/T": -13.545, "natural_abundance_percent": 7.07, "tests_on_radicals": {"with s-like spin": {"all_electron_a_in_HSE06_MHz": -3150, "VASP's_error_percent": {"HSE06": -4, "r²SCAN": -17, "PBEsol": 0}}, "with pure p spin": {"all_electron_a_in_HSE06_MHz": 307, "VASP's_error_percent": {"HSE06": 92, "r²SCAN": 212, "PBEsol": 50}}, "VASP's_error_in_b_in_HSE06_percent": 3}}, "⁶⁹Ga": {"I": "3/2", "γ/2π_MHz/T": 10.248, "Q_barn": 0.171, "natural_abundance_percent": 60.108, "tests_on_radicals": {"with s-like spin": {"all_electron_a_in_HSE06_MHz": 1783, "VASP's_error_percent": {"HSE06": 1, "r²SCAN": -4, "PBEsol": 1}}, "with pure p spin": {"all_electron_a_in_HSE06_MHz": -310, "VASP's_error_percent": {"HSE06": 6, "r²SCAN": 39, "PBEsol": 2}}, "VASP's_error_in_b_in_HSE06_percent": 3}}, "⁷⁵As": {"I": "3/2", "γ/2π_MHz/T": 7.315, "Q_barn": 0.314, "natural_abundance_percent": 100.0, "tests_on_radicals": {"with s-like spin": {"all_electron_a_in_HSE06_MHz": 1127, "VASP's_error_percent": {"HSE06": 2, "r²SCAN": -3, "PBEsol": 3}}, "with pure p spin": {"all_electron_a_in_HSE06_MHz": -25.0, "VASP's_error_percent": {"HSE06": 43, "r²SCAN": 218, "PBEsol": -30}}, "VASP's_error_in_b_in_HSE06_percent": 1}}}, "about_the_shells": "No symmetry was imposed on the runs. The approximate point group has those of the crystal's operations that keep the nearby atoms within 0.07 Å (0.2 Å in a flexible network, if its bonds match), and the main spins and their couplings within 15%, in HSE06 or on a mesh if one was run. Spins and tensors are averaged over it, since the supercell and its k-point often have less symmetry than the defect. Where they split like nuclei by more than that, the group found is too low. A shell is the nuclei of one element that lie about as far from the defect's middle and whose principal values match within about 5% of the largest, by symmetry or by chance. Its values are their mean, and its place, neighbours and axis are those of one of them. Only the defect's own atoms, those with the most spin and the most strongly coupled are given, and none that lies nearly as close to the defect's image in the next cell. The values are for one frozen structure, whose spin can be gathered on fewer atoms than ESR finds. A real centre that hops or tunnels between like distortions shows their average, and one on another of the host's sites may differ.", "approximate_point_group": "Cs", "shells": [{"nucleus": "¹²⁵Te", "count": 1, "role": "the defect's own", "place_Å": "-0.07 1.39 1.39", "from_the_nearest_atom_with_the_most_spin_Å": 3.94, "neighbours": "4 Ga at 2.67 to 2.77 Å", "spin_on_each_atom": {"HSE06": 0.044, "DD-PBE0": 0.045, "r²SCAN": 0.046, "PBEsol": 0.044, "PBEsol on the mesh": 0.04}, "spin_in_its_sphere_in_HSE06": {"s": 0.003, "p": 0.033, "d": 0.001}, "isotropic_a_MHz": {"HSE06": -186, "DD-PBE0": -158, "r²SCAN": -190, "PBEsol": -142, "PBEsol on the mesh": -163}, "axial_b_MHz": {"HSE06": -56.9, "DD-PBE0": -57.9, "r²SCAN": -59.5, "PBEsol": -57.2, "PBEsol on the mesh": -49.8}, "principal_values_in_HSE06_MHz": [-300, -132, -126], "axis_of_b_in_HSE06": "0.40 0.65 0.65"}, {"nucleus": "⁶⁹Ga", "count": 1, "role": "the defect's own and the one with the most spin in HSE06", "place_Å": "0.07 -1.39 -1.39", "neighbours": "4 Ga at 2.38 to 2.56 Å", "spin_on_each_atom": {"HSE06": 0.247, "DD-PBE0": 0.22, "r²SCAN": 0.231, "PBEsol": 0.191, "PBEsol on the mesh": 0.193}, "spin_in_its_sphere_in_HSE06": {"s": 0.001, "p": 0.201, "d": 0.012}, "isotropic_a_MHz": {"DD-PBE0": -34.7, "PBEsol": -3.62, "PBEsol on the mesh": -4.63}, "axial_b_MHz": {"HSE06": 76.1, "DD-PBE0": 67.9, "r²SCAN": 74.2, "PBEsol": 58.4, "PBEsol on the mesh": 56.4}, "principal_values_in_HSE06_MHz": [-128, -125, 102], "axis_of_b_in_HSE06": "0.39 0.65 0.65"}, {"nucleus": "⁶⁹Ga", "count": 1, "place_Å": "-1.50 -2.81 -2.83", "from_the_nearest_atom_with_the_most_spin_Å": 2.56, "neighbours": "3 As at 2.45 to 2.47 Å and 1 Ga at 2.56 Å", "spin_on_each_atom": {"HSE06": 0.231, "DD-PBE0": 0.2, "r²SCAN": 0.211, "PBEsol": 0.171, "PBEsol on the mesh": 0.168}, "spin_in_its_sphere_in_HSE06": {"s": 0.034, "p": 0.167, "d": 0.012}, "isotropic_a_MHz": {"HSE06": 470, "DD-PBE0": 406, "r²SCAN": 394, "PBEsol": 371, "PBEsol on the mesh": 362}, "axial_b_MHz": {"HSE06": 70.4, "DD-PBE0": 60.4, "r²SCAN": 66.9, "PBEsol": 50.3, "PBEsol on the mesh": 49.1}, "principal_values_in_HSE06_MHz": [611, 401, 399], "axis_of_b_in_HSE06": "0.58 0.58 0.58"}, {"nucleus": "⁶⁹Ga", "count": 1, "place_Å": "-1.65 -0.22 -0.20", "from_the_nearest_atom_with_the_most_spin_Å": 2.39, "neighbours": "1 Ga at 2.39 Å, 2 As at 2.44 Å and 1 Te at 2.77 Å", "spin_on_each_atom": {"HSE06": 0.045, "DD-PBE0": 0.042, "r²SCAN": 0.041, "PBEsol": 0.039, "PBEsol on the mesh": 0.044}, "spin_in_its_sphere_in_HSE06": {"s": 0.014, "p": 0.022, "d": 0.004}, "isotropic_a_MHz": {"HSE06": 220, "DD-PBE0": 200, "r²SCAN": 216, "PBEsol": 183, "PBEsol on the mesh": 187}, "axial_b_MHz": {"HSE06": 13.3, "DD-PBE0": 11.4, "r²SCAN": 13.5, "PBEsol": 9.41, "PBEsol on the mesh": 10.6}, "principal_values_in_HSE06_MHz": [247, 211, 202], "axis_of_b_in_HSE06": "0.92 -0.28 -0.28"}, {"nucleus": "⁷⁵As", "count": 1, "place_Å": "-0.01 -4.21 -4.21", "from_the_nearest_atom_with_the_most_spin_Å": 3.99, "neighbours": "4 Ga at 2.46 to 2.47 Å", "spin_on_each_atom": {"HSE06": 0.064, "DD-PBE0": 0.062, "r²SCAN": 0.062, "PBEsol": 0.059, "PBEsol on the mesh": 0.056}, "spin_in_its_sphere_in_HSE06": {"s": 0.003, "p": 0.033, "d": 0.001}, "isotropic_a_MHz": {"HSE06": 55.1, "DD-PBE0": 45.9, "r²SCAN": 61.3, "PBEsol": 43.9, "PBEsol on the mesh": 46.0}, "axial_b_MHz": {"HSE06": 23.4, "DD-PBE0": 22.9, "r²SCAN": 23.5, "PBEsol": 21.5, "PBEsol on the mesh": 19.6}, "principal_values_in_HSE06_MHz": [102, 33.3, 30.0], "axis_of_b_in_HSE06": "-0.21 0.69 0.69", "quadrupole_coupling_eQVzz/h_MHz": {"HSE06": 19.0, "DD-PBE0": 18.7, "r²SCAN": 18.2, "PBEsol": 17.8, "PBEsol on the mesh": 19.2}, "η_in_HSE06": 0.15}, {"nucleus": "⁶⁹Ga", "count": 1, "place_Å": "-1.44 -5.63 -5.63", "from_the_nearest_atom_with_the_most_spin_Å": 6.18, "neighbours": "4 As at 2.46 Å", "spin_on_each_atom": {"HSE06": 0.022, "DD-PBE0": 0.022, "r²SCAN": 0.022, "PBEsol": 0.022, "PBEsol on the mesh": 0.022}, "spin_in_its_sphere_in_HSE06": {"s": 0.003, "p": 0.015, "d": 0.004}, "isotropic_a_MHz": {"HSE06": 43.0, "DD-PBE0": 40.1, "r²SCAN": 42.4, "PBEsol": 40.5, "PBEsol on the mesh": 49.9}, "axial_b_MHz": {"HSE06": 7.34, "DD-PBE0": 7.19, "r²SCAN": 7.62, "PBEsol": 6.78, "PBEsol on the mesh": 6.33}, "principal_values_in_HSE06_MHz": [57.7, 36.2, 35.1], "axis_of_b_in_HSE06": "0.61 0.56 0.56"}, {"nucleus": "⁷⁵As", "count": 2, "place_Å": "-2.88 -1.37 -4.24", "from_the_nearest_atom_with_the_most_spin_Å": 4.1, "neighbours": "4 Ga at 2.45 to 2.46 Å", "spin_on_each_atom": {"HSE06": 0.038, "DD-PBE0": 0.037, "r²SCAN": 0.037, "PBEsol": 0.036, "PBEsol on the mesh": 0.035}, "spin_in_its_sphere_in_HSE06": {"s": 0.002, "p": 0.018, "d": 0.001}, "isotropic_a_MHz": {"HSE06": 24.6, "DD-PBE0": 20.8, "r²SCAN": 30.4, "PBEsol": 20.9, "PBEsol on the mesh": 20.7}, "axial_b_MHz": {"HSE06": 14.1, "DD-PBE0": 13.9, "r²SCAN": 14.2, "PBEsol": 13.0, "PBEsol on the mesh": 12.5}, "principal_values_in_HSE06_MHz": [52.8, 11.9, 9.01], "axis_of_b_in_HSE06": "0.67 -0.10 0.73", "quadrupole_coupling_eQVzz/h_MHz": {"HSE06": 10.8, "DD-PBE0": 11.0, "r²SCAN": 10.5, "PBEsol": 10.9, "PBEsol on the mesh": 12.6}, "η_in_HSE06": 0.52}, {"nucleus": "⁷⁵As", "count": 2, "place_Å": "2.84 -1.45 1.43", "from_the_nearest_atom_with_the_most_spin_Å": 3.96, "neighbours": "4 Ga at 2.43 to 2.49 Å", "spin_on_each_atom": {"HSE06": 0.025, "DD-PBE0": 0.027, "r²SCAN": 0.028, "PBEsol": 0.027, "PBEsol on the mesh": 0.026}, "spin_in_its_sphere_in_HSE06": {"s": 0.002, "p": 0.015}, "isotropic_a_MHz": {"HSE06": 31.3, "DD-PBE0": 26.6, "r²SCAN": 34.4, "PBEsol": 25.6, "PBEsol on the mesh": 26.6}, "axial_b_MHz": {"HSE06": 9.73, "DD-PBE0": 10.2, "r²SCAN": 10.6, "PBEsol": 10.3, "PBEsol on the mesh": 9.65}, "principal_values_in_HSE06_MHz": [50.7, 21.8, 21.3], "axis_of_b_in_HSE06": "0.61 0.45 0.65", "quadrupole_coupling_eQVzz/h_MHz": {"HSE06": -22.5, "DD-PBE0": -20.8, "r²SCAN": -21.2, "PBEsol": -19.3, "PBEsol on the mesh": -17.5}, "η_in_HSE06": 0.7}], "agreement_between_methods": {"about": "Each is against HSE06. The overlap is 1 − Σ|s − s′|/Σ(|s| + |s′|) over all atoms, and is 1 where their spins are the same. The counts and the mean are over the shells above that have a principal value of 5 MHz or more in HSE06, and the mean is of the changes' sizes, in the principal value whose axis lies nearest to that of HSE06's largest.", "DD-PBE0": {"overlap_of_the_atoms'_spins": 0.94, "shells_with_the_same_sign_of_a": "8 of 8", "same_strongest_shell": true, "mean_change_in_the_largest_principal_value_percent": 10}, "r²SCAN": {"overlap_of_the_atoms'_spins": 0.95, "shells_with_the_same_sign_of_a": "8 of 8", "same_strongest_shell": true, "mean_change_in_the_largest_principal_value_percent": 8}, "PBEsol": {"overlap_of_the_atoms'_spins": 0.87, "shells_with_the_same_sign_of_a": "8 of 8", "same_strongest_shell": true, "mean_change_in_the_largest_principal_value_percent": 18}}, "host_crystal": {"space_group": "F-43m", "primitive_cell_Å": ["2.8340 -2.8341 0.0000", "-2.8340 0.0000 -2.8340", "2.8340 2.8341 0.0000"], "supercell_matrix": [[3, 6, 3], [3, 0, 3], [3, 0, -3]], "nearest_image_Å": 17}, "run_times": ["a rough start in PBEsol or PBEsol+U, an HSE06 relaxation, and the couplings in HSE06 and then in the three other methods, and in PBEsol on a mesh, in VASP (216 atoms): 7,166 s on 32 vCPUs (AMD EPYC)."]}